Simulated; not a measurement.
{"material": "amorphous Ge₇Se₅₅Te₃₈", "nominal_atomic_percent": {"Ge": 7.0, "Se": 55.0, "Te": 38.0}, "how_its_cells_were_made": "A learned potential (a NEP) cooled 6 melts of about 100 atoms (starting temperature 1200 K) at 0.7 K/ps, under 0.3 GPa, and another, PET-MAD, annealed them. VASP, in r²SCAN+rVV10 without spin, then relaxed each glass's atoms and volume at 0 K. The melts were cooled under a load, which was chosen to bring six trial glasses near their measured densities. So fast a quench leaves more disorder than a real glass has, and the composition may really crystallise or unmix.", "cell": "Number 1 of 6. One cell's values scatter about the glass's.", "atoms_in_the_cell": {"Ge": 7, "Se": 55, "Te": 38}, "structure": {"method": "A learned potential's quench, last relaxed in r²SCAN+rVV10 by our DFT code.", "cubic_cell_side_angstrom": 14.82, "positions_angstrom": {"Ge": [[3.08, 1.89, 6.82], [2.43, 5.42, 4.7], [8.16, 3.48, 10.44], [2.21, 8.92, 10.08], [5.33, 1.69, 9.41], [2.32, 7.04, 7.71], [10.05, 11.68, 12.83]], "Se": [[5.26, 11.22, 6.74], [12.36, 7.93, 8.75], [6.59, 2.21, 7.49], [9.94, 13.23, 4.17], [6.33, 2.36, 11.48], [0.68, 9.78, 11.69], [14.32, 3.41, 12.47], [7.7, 5.83, 5.85], [3.21, 2.81, 9.01], [13.09, 5.16, 13.54], [3.16, 4.56, 11.86], [7.25, 5.36, 9.36], [12.47, 1.54, 7.01], [14.52, 1.74, 8.2], [3.17, 2.44, 12.86], [13.12, 4.31, 2.02], [9.51, 2.06, 9.09], [5.29, 13.16, 2.44], [11.9, 14.09, 7.19], [1.75, 6.59, 9.96], [4.81, 5.76, 13.04], [6.66, 1.72, 3.53], [7.77, 11.18, 9.63], [7.74, 3.53, 0.33], [8.88, 10.26, 2.18], [9.07, 5.91, 7.89], [3.52, 3.31, 4.95], [3.68, 11.19, 14.27], [4.19, 7.03, 4.88], [10.96, 7.31, 3.16], [13.28, 10.97, 7.53], [13.53, 7.18, 12.51], [11.37, 12.33, 14.72], [12.59, 4.46, 9.59], [1.7, 14.18, 13.2], [11.53, 4.39, 5.54], [0.02, 11.77, 9.09], [4.52, 6.37, 7.14], [0.55, 10.11, 2.0], [8.34, 0.42, 13.62], [13.38, 11.18, 14.12], [0.77, 5.93, 6.32], [4.19, 14.34, 0.71], [1.42, 0.83, 3.31], [1.12, 0.53, 6.72], [9.68, 4.27, 12.16], [8.24, 10.22, 13.44], [11.42, 10.52, 11.26], [5.21, 14.09, 9.39], [1.38, 5.43, 2.63], [13.47, 9.36, 0.78], [7.71, 8.61, 3.48], [6.97, 12.07, 5.4], [4.44, 9.43, 10.73], [2.14, 9.43, 7.73]], "Te": [[8.92, 14.15, 0.98], [1.11, 2.66, 14.41], [3.41, 1.66, 1.81], [13.07, 2.88, 4.22], [9.24, 9.7, 6.24], [1.19, 7.8, 13.25], [13.55, 12.29, 5.33], [3.15, 12.32, 12.08], [10.05, 6.92, 0.69], [4.28, 8.72, 13.28], [11.24, 7.72, 6.46], [13.25, 0.77, 0.48], [5.63, 13.52, 11.88], [6.93, 7.35, 1.37], [10.24, 11.68, 9.28], [9.23, 4.7, 4.05], [10.98, 6.4, 10.29], [6.51, 4.07, 2.49], [9.35, 13.9, 11.55], [3.21, 5.62, 0.58], [8.13, 8.57, 11.48], [8.11, 6.21, 13.06], [3.19, 12.64, 5.9], [0.16, 13.96, 1.91], [7.31, 9.08, 8.11], [13.47, 6.69, 2.95], [13.56, 13.26, 10.78], [4.11, 8.06, 1.55], [10.9, 10.89, 3.62], [10.97, 0.94, 2.1], [0.76, 0.27, 10.98], [9.04, 13.54, 6.54], [5.12, 0.28, 6.39], [11.59, 2.36, 10.59], [10.27, 4.03, 0.99], [0.15, 9.88, 4.48], [3.39, 11.69, 3.33], [8.89, 2.02, 4.83]]}}, "density": {"method": "The volume that VASP's r²SCAN+rVV10 gave after the learned potential's quench.", "known_error": "It was about 4% under the measured density in 32 chalcogenide glasses and films.", "g_per_cm3": 4.95}, "thermal_conductivity": {"method": "Calculated by the harmonic theory of Allen and Feldman, in r²SCAN+rVV10 without spin, by our plane-wave PAW DFT code. That relaxed the cell's atoms again at its volume, to 0.003 eV/Å, and found its force constants by perturbation theory, at 300 eV and Γ. They were interpolated to 4×4×4 wavevectors, with the long-ranged forces of the Born charges. A mode's diffusivity sums its couplings to the others by the heat flux, and we gave that sum's delta function a Gaussian's standard deviation of 0.31 meV, which is four spacings of the lower half of the modes. The modes have Bose–Einstein statistics, and the structure is frozen at every temperature. Anharmonicity, the long free paths of sound waves, any electrons' heat and a film's interfaces are left out.", "known_error": "It usually reads low, and it failed its check on changes. For about 35 chalcogenide glasses and films at room temperature, it gave a median of about 0.75 of the measured value, and 0.6 to 1.15 for eight in ten. Most bulk selenides read about 0.7, as did Ge₂Sb₂Te₅, the best-measured film, while one laboratory's films and two Te-rich glasses mostly read high. It followed the changes among bulk Ge–Ga–Se glasses, but among like tellurides it did worse than assuming none. Other temperatures are unchecked, and many such glasses soften or crystallise below 600 K.", "at_300_k_w_per_m_k": 0.127, "along_x_y_and_z_at_300_k_w_per_m_k": [0.114, 0.123, 0.144], "by_temperature_w_per_m_k": {"100 K": 0.12, "150 K": 0.124, "200 K": 0.126, "250 K": 0.127, "300 K": 0.127, "400 K": 0.127, "500 K": 0.128, "600 K": 0.128}}, "dielectric_response": {"method": "Perturbation theory in r²SCAN+rVV10 by our DFT code, on one shifted k-point, with the ions' part from the harmonic modes at Γ. One soft mode can dominate that part in a cell.", "known_error": "These weren't checked against measurements, and defect levels in a quenched cell's gap can inflate them. In 99 chalcogenide cells the electronic constant was a median 6% above that of a method in VASP, and the static one 9%. In this cell, the program warned that the k-points may be too few for this response.", "electronic_dielectric_constant": 12.0, "static_dielectric_constant": 22.0, "mean_born_charges_e": {"Ge": 2.48, "Se": -0.76, "Te": 0.64}}, "run_times": ["r²SCAN+rVV10 relaxation, perturbation theory with a field and Allen–Feldman sums in our DFT code (100 atoms): 2,921 s on 16 vCPUs (AMD EPYC)."]}